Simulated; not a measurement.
{"material": "amorphous Y₀.₆Zn₀.₄O₁.₃ on InAs", "family": "amorphous insulators on silicon, germanium and other cubic channels", "design": {"channel": "InAs", "host": "Y", "guest": "Zn", "share": 0.4, "nitrogen": 0}, "what": "one cell of amorphous Y₀.₆Zn₀.₄O₁.₃", "formula": "Y28Zn19O61", "method": "Quenched from the melt with the learned potential PET-MAD, which also gave the vibrations, and relaxed with its cell in r²SCAN (our DFT code). The gap with vibrations is from one snapshot, so its difference from the gap at rest is noisy. A gap is at Γ. It passes over one filled level for every 20 anions, and up to as many empty ones that are spread over fewer than ten atoms. The optical permittivity is from r²SCAN in VASP.", "check_against_measurements": {"summary": "This method failed its check, against internal photoemission from one group on 12 channels and photoemission from seven groups on silicon. Between channels, a change in the insulator's conduction edge over the channel's valence edge was 0.68 eV off (root mean square), where 0.5 was allowed and predicting no change gives 0.70. A change of insulator was 0.69 eV off for electrons, against 0.64, and 0.87 for holes, against 0.92. Without silica, both were about twice as far off as predicting no change. Against internal photoemission, the conduction edges of insulators other than silica lay 0.5 eV too low on silicon, on average, and 0.5 eV too high on germanium. Barriers for holes were 0.7 eV too high on average, and Al₂O₃'s and HfO₂'s on silicon 0.9 to 2.3 eV too high. Nine of the alloy channels weren't compared, SiGe among them. The channel's gap, which the barrier for electrons subtracts, is unchecked, as are the density, the permittivity and the bonds.", "properties": {}}, "caveats": ["By our own rule, a cell is partly crystallised if its cations' strongest Bragg peak is over half a perfect crystal's. Glassy ones have 0.15 to 0.4 of it, and some lie between.", "The hybrid's gaps of these glasses can miss those of real films by about 2 eV either way. Silica's is 9.9 eV against a measured 8.9 (Afanas'ev and Stesmans, 2000)."], "quench_ps": 13.8, "partly_crystallised": false, "density_g_cm3": 5.063, "optical_permittivity_zz": 3.772, "gap_ev": {"r2scan": 3.003, "hse06": 4.131, "dielectric_dependent_pbe0": 5.006, "dielectric_dependent_pbe0_with_vibrations": 4.854}, "cations": {"Y": {"anions_around": 6.107, "median_bond_angstrom": 2.281}, "Zn": {"anions_around": 3.895, "median_bond_angstrom": 1.969}}, "largest_force_left_ev_angstrom": 0.014, "structure_from_learned_potential": {"lattice_angstrom": [[11.545, 0.0, 0.0], [0.0, 11.545, 0.0], [0.0, 0.0, 11.545]], "sites_fractional": [["Zn", 0.5874, 0.1741, 0.0352], ["O", 0.0672, 0.5535, 0.0465], ["O", 0.7561, 0.1514, 0.0593], ["Y", 0.0915, 0.0742, 0.9243], ["Y", 0.0981, 0.9505, 0.5731], ["Zn", 0.7657, 0.9638, 0.5953], ["O", 0.1687, 0.3448, 0.3429], ["Y", 0.2687, 0.413, 0.7138], ["Y", 0.0755, 0.4285, 0.1888], ["O", 0.5533, 0.1125, 0.1907], ["Y", 0.8073, 0.2319, 0.4272], ["O", 0.4943, 0.9367, 0.4014], ["Zn", 0.994, 0.3368, 0.9353], ["Y", 0.6268, 0.6328, 0.8], ["Y", 0.6373, 0.7501, 0.1123], ["Y", 0.3826, 0.6908, 0.226], ["Zn", 0.8991, 0.6372, 0.2248], ["Zn", 0.9025, 0.7541, 0.5367], ["Y", 0.504, 0.2747, 0.2837], ["O", 0.6549, 0.2183, 0.7827], ["O", 0.2742, 0.3856, 0.913], ["O", 0.3095, 0.7159, 0.4407], ["O", 0.0004, 0.5543, 0.3209], ["Y", 0.8924, 0.5686, 0.9558], ["O", 0.2271, 0.8099, 0.2296], ["O", 0.221, 0.5958, 0.7746], ["Y", 0.355, 0.6889, 0.6315], ["O", 0.9007, 0.3846, 0.0729], ["O", 0.0907, 0.2519, 0.0615], ["O", 0.4666, 0.8521, 0.1394], ["O", 0.2898, 0.1334, 0.9424], ["O", 0.6185, 0.2507, 0.4785], ["O", 0.4598, 0.5682, 0.8567], ["O", 0.9409, 0.314, 0.3099], ["Y", 0.4359, 0.1891, 0.8298], ["O", 0.5154, 0.592, 0.124], ["Zn", 0.2637, 0.2601, 0.0502], ["O", 0.6674, 0.781, 0.9212], ["O", 0.9226, 0.9878, 0.945], ["Y", 0.0338, 0.4216, 0.4608], ["O", 0.7345, 0.8782, 0.218], ["Zn", 0.1894, 0.5309, 0.9335], ["O", 0.9532, 0.8441, 0.6759], ["Zn", 0.7026, 0.0369, 0.1863], ["Y", 0.9078, 0.9209, 0.3066], ["Zn", 0.3723, 0.7, 0.9001], ["O", 0.3039, 0.0601, 0.2039], ["Zn", 0.3409, 0.8712, 0.425], ["O", 0.9756, 0.4609, 0.8213], ["Y", 0.5524, 0.9226, 0.7723], ["O", 0.5257, 0.7516, 0.6857], ["O", 0.3623, 0.3426, 0.1608], ["Y", 0.7937, 0.1132, 0.8768], ["O", 0.6555, 0.47, 0.6813], ["O", 0.5756, 0.6968, 0.3115], ["Zn", 0.5869, 0.5334, 0.2783], ["O", 0.7117, 0.4866, 0.9319], ["O", 0.8908, 0.3479, 0.5581], ["O", 0.9938, 0.7728, 0.2064], ["O", 0.0057, 0.7294, 0.9082], ["O", 0.6006, 0.0191, 0.6027], ["O", 0.3744, 0.8568, 0.8644], ["Y", 0.0614, 0.6894, 0.7298], ["O", 0.2314, 0.5638, 0.2549], ["O", 0.3998, 0.0364, 0.7147], ["O", 0.2896, 0.6448, 0.0317], ["Zn", 0.4512, 0.9892, 0.2505], ["O", 0.9568, 0.2041, 0.8405], ["Y", 0.3702, 0.9718, 0.0201], ["Y", 0.4383, 0.0901, 0.5342], ["Y", 0.9204, 0.1954, 0.1645], ["Zn", 0.6339, 0.8332, 0.3856], ["O", 0.415, 0.2848, 0.6677], ["O", 0.8322, 0.1229, 0.5877], ["Y", 0.008, 0.2068, 0.6517], ["Zn", 0.6705, 0.172, 0.6269], ["O", 0.7826, 0.852, 0.4677], ["Y", 0.8504, 0.4882, 0.6799], ["O", 0.0414, 0.0518, 0.2356], ["Y", 0.4314, 0.4647, 0.0158], ["O", 0.0598, 0.1212, 0.4938], ["O", 0.6566, 0.387, 0.2298], ["O", 0.369, 0.5117, 0.5947], ["Y", 0.1223, 0.7467, 0.0609], ["Zn", 0.1687, 0.9623, 0.1852], ["O", 0.469, 0.4482, 0.3736], ["Y", 0.5165, 0.403, 0.5582], ["O", 0.2655, 0.0033, 0.4805], ["O", 0.3755, 0.2109, 0.4047], ["Zn", 0.7375, 0.4354, 0.0975], ["O", 0.2044, 0.8117, 0.6649], ["O", 0.1245, 0.3525, 0.6163], ["O", 0.8242, 0.6494, 0.779], ["O", 0.7434, 0.9652, 0.7693], ["Zn", 0.2684, 0.9429, 0.7573], ["O", 0.973, 0.5987, 0.5727], ["O", 0.7829, 0.6148, 0.1208], ["O", 0.0245, 0.8362, 0.4382], ["Y", 0.1295, 0.7013, 0.3513], ["Y", 0.1983, 0.1515, 0.3602], ["Y", 0.8522, 0.8375, 0.8493], ["O", 0.5265, 0.3099, 0.9591], ["O", 0.5301, 0.0488, 0.9297], ["O", 0.1774, 0.925, 0.0138], ["Zn", 0.3109, 0.4313, 0.3211], ["O", 0.816, 0.0963, 0.2983], ["O", 0.1282, 0.0503, 0.7403], ["Zn", 0.645, 0.3708, 0.8392]]}, "structure_after_r2scan": {"lattice_angstrom": [[11.368, -0.072, -0.202], [-0.072, 11.708, 0.013], [-0.202, 0.013, 11.605]], "sites_fractional": [["Zn", 0.5918, 0.1698, 0.0345], ["O", 0.0593, 0.5595, 0.0548], ["O", 0.7618, 0.1428, 0.0559], ["Y", 0.0945, 0.0746, 0.9245], ["Y", 0.088, 0.9593, 0.5713], ["Zn", 0.774, 0.9587, 0.6005], ["O", 0.1761, 0.3516, 0.3485], ["Y", 0.2844, 0.4341, 0.7363], ["Y", 0.0728, 0.4293, 0.1933], ["O", 0.5581, 0.1151, 0.1912], ["Y", 0.8327, 0.2141, 0.4395], ["O", 0.4835, 0.9238, 0.3951], ["Zn", 0.9921, 0.3349, 0.9421], ["Y", 0.6182, 0.6244, 0.7971], ["Y", 0.6354, 0.7481, 0.1067], ["Y", 0.3775, 0.6964, 0.2177], ["Zn", 0.8951, 0.6308, 0.2252], ["Zn", 0.9009, 0.7533, 0.532], ["Y", 0.5087, 0.2707, 0.2899], ["O", 0.6556, 0.2122, 0.7765], ["O", 0.2724, 0.3988, 0.9346], ["O", 0.3035, 0.7193, 0.4355], ["O", 0.9977, 0.5489, 0.3253], ["Y", 0.8879, 0.5663, 0.9505], ["O", 0.2257, 0.8219, 0.2399], ["O", 0.222, 0.6111, 0.7883], ["Y", 0.3538, 0.6984, 0.6159], ["O", 0.8986, 0.3806, 0.0769], ["O", 0.091, 0.2515, 0.0704], ["O", 0.4675, 0.8567, 0.1373], ["O", 0.2934, 0.1359, 0.9438], ["O", 0.6382, 0.2543, 0.4747], ["O", 0.4531, 0.5592, 0.8634], ["O", 0.9469, 0.3087, 0.3145], ["Y", 0.4381, 0.1793, 0.8238], ["O", 0.5062, 0.6008, 0.1188], ["Zn", 0.2652, 0.2613, 0.0517], ["O", 0.6651, 0.7743, 0.9163], ["O", 0.9262, 0.9822, 0.9409], ["Y", 0.0453, 0.4214, 0.4686], ["O", 0.7346, 0.8765, 0.2113], ["Zn", 0.1931, 0.5402, 0.9577], ["O", 0.9443, 0.8471, 0.6725], ["Zn", 0.7043, 0.0335, 0.1832], ["Y", 0.907, 0.9172, 0.3028], ["Zn", 0.3588, 0.6927, 0.8903], ["O", 0.3084, 0.069, 0.2132], ["Zn", 0.3116, 0.8765, 0.3911], ["O", 0.9619, 0.4513, 0.8244], ["Y", 0.5527, 0.9164, 0.7725], ["O", 0.5249, 0.7509, 0.6842], ["O", 0.3649, 0.3419, 0.1664], ["Y", 0.7968, 0.1085, 0.8723], ["O", 0.6526, 0.466, 0.6788], ["O", 0.577, 0.6954, 0.3062], ["Zn", 0.5801, 0.5353, 0.2722], ["O", 0.702, 0.4827, 0.9278], ["O", 0.9028, 0.347, 0.5632], ["O", 0.9892, 0.7686, 0.2097], ["O", 0.0038, 0.7284, 0.9053], ["O", 0.6068, 0.0136, 0.5962], ["O", 0.3737, 0.854, 0.8616], ["Y", 0.0616, 0.6976, 0.7287], ["O", 0.2293, 0.5676, 0.251], ["O", 0.4015, 0.0312, 0.7054], ["O", 0.2799, 0.6732, 0.0349], ["Zn", 0.457, 0.9903, 0.2455], ["O", 0.9635, 0.202, 0.8465], ["Y", 0.3738, 0.9676, 0.0129], ["Y", 0.4388, 0.064, 0.5226], ["Y", 0.9219, 0.1929, 0.1683], ["Zn", 0.6298, 0.8294, 0.385], ["O", 0.4155, 0.3041, 0.6907], ["O", 0.8439, 0.1176, 0.607], ["Y", 0.0228, 0.2177, 0.6645], ["Zn", 0.6742, 0.1679, 0.621], ["O", 0.7811, 0.8542, 0.4647], ["Y", 0.8483, 0.4883, 0.6743], ["O", 0.043, 0.0515, 0.2408], ["Y", 0.4538, 0.4498, 0.0236], ["O", 0.0556, 0.1384, 0.4965], ["O", 0.6242, 0.3939, 0.1954], ["O", 0.3763, 0.5214, 0.6011], ["Y", 0.1113, 0.7567, 0.0623], ["Zn", 0.1727, 0.9736, 0.1827], ["O", 0.4758, 0.4457, 0.3746], ["Y", 0.5092, 0.3941, 0.5577], ["O", 0.2525, 0.0022, 0.4729], ["O", 0.3848, 0.2108, 0.4206], ["Zn", 0.7384, 0.433, 0.0918], ["O", 0.1982, 0.8164, 0.6568], ["O", 0.1379, 0.3649, 0.6316], ["O", 0.82, 0.6452, 0.7761], ["O", 0.7409, 0.961, 0.7715], ["Zn", 0.2679, 0.94, 0.7535], ["O", 0.9744, 0.6027, 0.5731], ["O", 0.7803, 0.6116, 0.1133], ["O", 0.0239, 0.8361, 0.438], ["Y", 0.1234, 0.6995, 0.3513], ["Y", 0.198, 0.1593, 0.3633], ["Y", 0.8474, 0.8326, 0.8483], ["O", 0.5292, 0.2977, 0.9519], ["O", 0.5345, 0.0416, 0.9281], ["O", 0.1783, 0.9292, 0.0178], ["Zn", 0.3167, 0.438, 0.3121], ["O", 0.8191, 0.0917, 0.2996], ["O", 0.131, 0.0512, 0.7409], ["Zn", 0.6423, 0.3639, 0.8294]]}, "run_times": ["r²SCAN and HSE06 on the channel's crystal in our DFT code (8 atoms): 52 s on 16 vCPUs (AMD EPYC).", "melt, quench and vibrations of the glass with PET-MAD, 6 runs (108 atoms): 1,004 to 2,085 s each on 4 vCPUs (AMD EPYC, Intel Xeon).", "r²SCAN relaxation of the glass in our DFT code, 6 runs (108 atoms): 96 to 757 s each on 16 vCPUs (AMD EPYC, Intel Xeon).", "levels of the glass in our DFT code, once with HSE06 and twice with dielectric-dependent PBE0, 6 runs (108 atoms): 250 to 491 s each on 16 vCPUs (AMD EPYC, Intel Xeon).", "melt and quench of the insulator on the channel with PET-MAD, 10 runs (261 atoms): 808 to 1,830 s each on 16 vCPUs (AMD EPYC, Intel Xeon).", "r²SCAN relaxation of the stack in our DFT code, 10 runs (261 atoms): 241 to 1,150 s each on 16 vCPUs (AMD EPYC, Intel Xeon)."]}